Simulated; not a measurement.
{"formula": "RuO2", "space_group": "P4_2/mnm", "property": "relaxed structure and ground state", "method": {"name": "r²SCAN+D3", "program": "dft", "in_general": "The crystal is relaxed with density functional theory in a plane-wave PAW code, using r²SCAN+D3, with spin. That is r²SCAN, a meta-GGA functional, with the D3(BJ) correction for dispersion forces. DFT starts from a learned potential's guess (PET-MAD or PET-OMat) where that lies near the starting structure, and from the starting structure too where the guess goes far. A few collinear magnetic orders are tried wherever a moment survives, and the relaxation keeps the starting symmetry unless such an order lowers it. All this is at 0 K, for perfectly ordered crystals, without zero-point energy, spin–orbit coupling or a Hubbard U. D3 adds an attraction between pairs of atoms, whose strength goes by their elements and their numbers of neighbours. It is used with Becke–Johnson damping and without its three-body term. D4 has one, but its pair terms differ too, since they depend on charges and have other fitted numbers. In the binding between layers, chains or molecules, that difference outweighed the triples in about half of 38 crystals that we compared. For some elements the pairs' strength can change abruptly with the number of neighbours, which put steps of up to 75 meV per atom in the energies of their measured crystals as we scaled the cells. Such steps turned up with Cr, Mn, Fe, Co, Ni, Ge, Mo, Tc, Ru, Pd, In, Sn, W, Re, Tl and Pb, though seldom with some of them.", "caveats": ["The ground state's runs didn't search the filling of the open d or f shell, so a state of lower energy, perhaps with a gap, may have been missed."]}, "notes": ["The dispersion term of r²SCAN+D3 can change abruptly with an atom's number of neighbours. As we scaled measured crystals' cells, this put steps of up to 7 meV per atom in the energies of some with Ru. We didn't check this crystal or its elements' references for such a step. One could make its cell and energy wrong."], "values": {"volume_Å3_per_atom": 10.42, "density_g_per_cm3": 7.07, "formation_energy_eV_per_atom": -1.198, "band_gap_eV": 0.0, "magnetic_order": "antiferromagnetic", "net_spin_moment_μB_per_formula_unit": 0.0, "largest_atomic_spin_moment_μB": 0.74}, "structure": {"cell": {"a": 4.486, "c": 3.106}, "sites": [["Ru", "2a", 0, 0, 0], ["O", "4f", 0.3046, 0.3046, 0]], "relaxed_in": "r²SCAN+D3", "starting_structure": "a measured one from the Crystallography Open Database", "before_relaxation": {"space_group": "P4_2/mnm", "cell": {"a": 4.492, "c": 3.107}, "sites": [["Ru", "2a", 0, 0, 0], ["O", "4f", 0.3058, 0.3058, 0]]}}, "measured": ["Measured at an unlisted temperature: a = 4.492 Å and c = 3.107 Å (Baur and Khan, Acta Crystallographica B, 1971; COD 9007541). The relaxed volume is 0.3% smaller. In the measured cell, the relaxed fractional coordinates put every atom within 0.01 Å of its measured place."], "notes_on_the_results": {"notes": ["Relaxed RuO₂: space group P4_2/mnm, 6 atoms in the primitive cell, 10.42 Å³ per atom, 7.07 g/cm³", "Neighbours: Ru has 6 O (2 at 1.93 and 4 at 1.99 Å) [RuO₆ octahedron, angles 77 to 103°]. O has 3 Ru (1 at 1.93 and 2 at 1.99 Å). The shortest Ru–Ru distance is 3.11 Å.", "Formation energy: −1.198 eV per atom, from hcp Ru (space group P6_3/mmc) and O₂ molecules.", "Magnetism: antiferromagnetic, with no net moment. Spins are parallel out to 3.11 Å, and opposed in all of the Ru–Ru pairs at 3.53 Å and in none at 4.49 Å. The spins form alternating (100) layers, 2.2 Å apart. The moments within atomic spheres, whose radii are about 0.4 of each atom's shortest bond and so grow with it, are Ru ±0.74 μB.", "This is the lowest state found from nine collinear starts. On the structure relaxed from parallel spins, rougher runs with fewer k-points give the states these energies in meV per Ru, by the share of Ru–Ru pairs that are opposed: this order (none at 3.10 Å, all at 3.52 Å and none at 4.47 Å), −29; all at 3.10 Å, half at 3.52 Å and half at 4.47 Å (0.5 μB on Ru), −5.3; all at 3.10 Å, half at 3.52 Å and none at 4.47 Å (0.4 μB on Ru), −3.6; all at 3.10 Å, half at 3.52 Å and all at 4.47 Å (0.5 μB on Ru), −2.2; no moments, 0. With each relaxed and with the full k-points, this state lies 28 meV per Ru below the state without moments. The list leaves out further states, from +3.3 up.", "Band gap (r²SCAN+D3): none, so it is a metal. The density of states at the Fermi level, averaged over about 0.1 eV, is 0.38 per eV per atom."]}, "run_times": {"this_calculation": ["r²SCAN+D3 single point, 14 runs: from 2 s (6 atoms, 320 k-points, light settings) to 58 s (12 atoms, 160 k-points, spin-polarised, light settings) on 4 vCPUs, summing to 4.8 min.", "r²SCAN+D3 relaxation, 2 runs (6 atoms, 588 k-points): 15 s (5 steps) and 16 s (6 steps) on 4 vCPUs.", "r²SCAN+D3 relaxation, 2 runs (6 atoms): 12 s (1,408 k-points, 4 steps) and 20 s (588 k-points, spin-polarised, 5 steps) on 16 vCPUs (AMD EPYC).", "r²SCAN+D3 single point with band energies (6 atoms, 1,408 k-points, bands at 527 k-points, spin-polarised): 30 s on 16 vCPUs (AMD EPYC).", "s-dftd3, D3 dispersion energies at several volumes (6 atoms): 1 s on 4 vCPUs (AMD EPYC).", "Together these used 38 vCPU-minutes."]}}